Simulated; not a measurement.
{"formula": "SrEu2PdO5", "space_group": "P4/mbm", "property": "relaxed structure and formation energy", "method": {"name": "r²SCAN", "program": "dft", "known_error": "On oxides and halides in our tests, it missed measured formation enthalpies by 0.07 eV per atom and volumes by 1% on average. Its competing phases and elements may have used any of our builds. Put on one zero, their energies agreed within 0.13 meV per atom in nine of ten, but about one magnetic run in fifty ended in another state."}, "notes": ["A learned potential took the relaxation's first steps, and DFT finished it. No distortion of lower symmetry was looked for, except any that an order of spins or orbitals brings, so the crystal may be unstable against one.", "The hull is built from a list of measured and predicted phases of these elements, in the same method. Most of those were relaxed by a learned potential and then loosely by DFT, which in a few left the potential's cell as it was.", "In our tests the cohesive energies of 22 transition metals missed by 0.4 eV per atom on average, and a compound carries its elements' errors in proportion.", "A label such as O1 counts that element's sites, in the structure's order.", "Our list of phases has no other structure of this formula, so none was compared.", "r²SCAN puts Eu's filled 4f levels too high, which narrows the gap of a compound of divalent Eu or closes it, and its volume can be 5% too small. It also binds trivalent Eu too weakly, by about 0.6 eV for each Eu atom beyond its usual error, in our test against measurement.", "Beside the open 4f shell of trivalent Ce, Eu or Yb, the gap in r²SCAN usually opens at the 4f levels, and was 4 to 8 times too narrow in our tests on five oxides.", "r²SCAN can choose the wrong magnetic order, or give one to a crystal that really has none."], "caution": "Some of these results are doubtful; see the notes after them.", "structure": {"cell": {"a": 6.578, "c": 5.847}, "sites": [["Sr", "2a", 0, 0, 0], ["Eu", "4h", 0.1739, 0.6739, 0.5], ["Pd", "2d", 0, 0.5, 0], ["O", "2b", 0, 0, 0.5], ["O", "8k", 0.3539, 0.8539, 0.2454]], "relaxed_in": "r²SCAN", "before_relaxation": {"source": "a guess, made by putting other elements into a known structure and scaling its cell", "space_group": "P4/mbm", "cell": {"a": 6.657, "c": 5.904}, "sites": [["Sr", "2a", 0, 0, 0], ["Eu", "4h", 0.1736, 0.6736, 0.5], ["Pd", "2d", 0, 0.5, 0], ["O", "2b", 0, 0, 0.5], ["O", "8k", 0.3581, 0.8581, 0.2542]]}}, "values": {"formation_energy_eV_per_atom": -2.534, "energy_above_hull_meV_per_atom": 50, "cohesive_energy_eV_per_atom": 5.25, "band_gap_eV": 0.05, "gap_is_direct": true, "least_direct_gap_eV": 0.05, "density_g_per_cm3": 7.59, "volume_Å3_per_atom": 14.05, "magnetic_order": "ferromagnetic", "kind_of_order_is_decided_in_this_method": false, "net_moment_μB_per_formula_unit": 12.0, "dimensions_of_bonding": 3, "is_polar": false, "nearest_neighbours_Å": {"Pd–O": 1.98, "Eu–O": 2.24, "Sr–O": 2.9}, "neighbours": {"Sr": "10 O (8 at 2.90 and 2 at 2.92 Å)", "Eu": "8 O (2 at 2.24, 2 at 2.43 and 4 at 2.58 Å)", "Pd": "4 O at 1.98 Å [PdO₄ square, angles 87 to 93°]", "O1": "4 Eu at 2.43 Å and 2 Sr at 2.92 Å", "O2": "1 Pd at 1.98 Å, 3 Eu (1 at 2.24 and 2 at 2.58 Å) and 2 Sr at 2.90 Å"}, "shortest_distances_of_other_pairs_Å": {"Eu–Eu": 3.24, "Sr–Pd": 3.29, "Eu–Pd": 3.34, "Sr–Eu": 3.8}, "lowest_mixture_of_other_formulas": [{"formula": "Eu2O3", "space_group": "Ia-3", "share_of_atoms": 0.556, "formation_energy_eV_per_atom": -3.137}, {"formula": "Sr2PdO3", "space_group": "Immm", "share_of_atoms": 0.267, "formation_energy_eV_per_atom": -2.283, "structure_is_from": "the Materials Project"}, {"formula": "SrPd3O4", "space_group": "Pm-3n", "share_of_atoms": 0.178, "formation_energy_eV_per_atom": -1.309, "structure_is_from": "the Materials Project"}], "energy_above_that_mixture_meV_per_atom": 50}, "notes_on_the_results": {"notes": ["Through its 10 O, Sr shares faces with 8 Eu, edges with 4 Sr and 4 Pd, and corners with 2 Sr and 8 Eu. Through its 8 O, Eu shares faces with 4 Sr and 5 Eu, edges with 2 Pd, and corners with 4 Sr, 2 Eu and 2 Pd. Through its 4 O, Pd shares edges with 4 Sr and 4 Eu, and corners with 4 Eu.", "The formation energy is relative to fcc Sr (ferromagnetic in r²SCAN, unlike the real metal; the moments lower that metal by about 8 meV per Sr atom), distorted bcc Eu (antiferromagnetic in r²SCAN), fcc Pd (ferromagnetic in r²SCAN, unlike the real metal; the moments lower that metal by about 10 meV per Pd atom) and O₂ molecules.", "Its Eu has a moment of about 6 μB, which marks it as trivalent, or nearly so. The real trivalent ion has no moment in its ground state, since its orbital moment, which is left out here, cancels its spin. r²SCAN also puts its one empty majority-spin 4f level at or just above the Fermi level, which closes any real gap or makes it far too narrow.", "The magnetic order is undecided, since an order that lay near or below parallel spins in rougher runs has no final run on this structure.", "A distortion to a lower symmetry shifts atoms by up to 0.02 Å, which is averaged out in the structure that is given. Before that averaging, Eu has 8 O at 2.24 to 2.61 Å.", "The band gap is direct, at Z. Both edges of the gap belong to the majority spin."]}, "run_times": {"relaxation_and_ground_state": ["The learned potential PET-OMat, first guess at the structure, which DFT may not use (18 atoms): 14 s on 4 vCPUs (AMD EPYC).", "r²SCAN single point, 6 runs (18 atoms, spin-polarised): from 56 s (5×5×5 k-mesh, light settings) to 99 s (128 k-points, light settings) on 4 vCPUs (Intel Xeon), summing to 7.0 min.", "r²SCAN single point, 9 runs (spin-polarised): from 26 s to 2.1 min (both of those: 36 atoms, 75 k-points, light settings) on 16 vCPUs (Intel Xeon), summing to 9.4 min.", "r²SCAN relaxation (18 atoms, 144 k-points, spin-polarised, 8 steps): 4.5 min on 16 vCPUs (Intel Xeon).", "r²SCAN single point, 10 runs (spin-polarised): from 7 s (18 atoms, 5×5×5 k-mesh, light settings) to 1.9 min (36 atoms, 192 k-points) on 16 vCPUs (Intel Xeon), summing to 8.2 min.", "r²SCAN relaxation, 3 runs (36 atoms, spin-polarised): from 53 s (75 k-points, 5 steps) to 5.8 min (180 k-points, 5 steps) on 16 vCPUs (Intel Xeon), summing to 11 min.", "r²SCAN single point with band energies, 2 runs (18 atoms, 360 k-points, spin-polarised): 58 s (bands at 177 k-points) and 1.8 min (bands at 25 k-points) on 16 vCPUs (Intel Xeon).", "Together these used 9.9 vCPU-hours."]}}